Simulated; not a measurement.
{"formula": "Th6OsCl15", "space_group": "Im-3m", "property": "relaxed structure and formation energy", "method": {"name": "r²SCAN+rVV10", "program": "our DFT code", "known_error": "On compounds with a large volume per atom in our tests, it missed measured formation enthalpies by 0.06 eV per atom and volumes by 1.7% on average. Its competing phases and elements may have used any of our builds. Put on one zero, their energies agreed within 0.13 meV per atom in nine of ten, but about one magnetic run in fifty ended in another state."}, "notes": ["A learned potential took the relaxation's first steps, and DFT finished it. No distortion of lower symmetry was looked for, except any that an order of spins or orbitals brings, so the crystal may be unstable against one.", "The values with spin–orbit coupling rest on a further run, with no atom moved and the spins started along c. All the others leave it out. In our tests on ThN and ThTe, the coupling raised the formation energy by 0.01 eV per atom in our DFT code, but by 0.06 and 0.03 in VASP.", "The hull is built from a list of measured and predicted phases of these elements, in the same method. Most of those were relaxed by a learned potential and then loosely by DFT, which in a few left the potential's cell as it was.", "In our tests the cohesive energies of 22 transition metals missed by 0.4 eV per atom on average, and a compound carries its elements' errors in proportion.", "In our tests the cohesive energies of Th to Cm missed by up to 1 eV per atom.", "The states at the Fermi level are averaged over about 0.1 eV.", "A label such as Cl1 counts that element's sites, in the structure's order.", "The formation energy is relative to fcc Th, hcp Os and Cl₂ molecules.", "Our list of phases has no other structure of this formula, so none was compared.", "Thorium has no stable isotope, so this crystal is radioactive.", "Without a U, r²SCAN+rVV10 can turn an insulating oxide or halide with moments into a metal.", "r²SCAN+rVV10 can give a metal moments that are too large, or that the real one lacks, and can choose the wrong order."], "caution": "Some of these results are doubtful; see the notes after them.", "structure": {"cell": {"a": 11.201}, "sites": [["Th", "12e", 0.2493, 0, 0], ["Os", "2a", 0, 0, 0], ["Cl", "6b", 0, 0.5, 0.5], ["Cl", "24h", 0, 0.2502, 0.2502]], "relaxed_in": "r²SCAN+rVV10", "before_relaxation": {"source": "a guess, made by putting other elements into another crystal's structure, and relaxing or resizing it with learned potentials", "space_group": "Im-3m", "cell": {"a": 11.311}, "sites": [["Th", "12e", 0.2479, 0, 0], ["Os", "2a", 0, 0, 0], ["Cl", "6b", 0, 0.5, 0.5], ["Cl", "24h", 0, 0.2482, 0.2482]]}}, "values": {"formation_energy_eV_per_atom": -2.254, "energy_above_hull_meV_per_atom": 1, "cohesive_energy_eV_per_atom": 5.27, "band_gap_eV": 0.0, "states_at_fermi_level_per_eV_per_atom": 0.33, "unenhanced_sommerfeld_coefficient_mJ_per_K2_per_mol_of_atoms": 0.77, "density_g_per_cm3": 5.0, "volume_Å3_per_atom": 31.94, "magnetic_order": "ferromagnetic", "kind_of_order_is_decided_in_this_method": false, "net_moment_μB_per_formula_unit": 1.0, "formation_energy_with_spin_orbit_eV_per_atom": -2.248, "band_gap_with_spin_orbit_eV": 0.0, "states_at_fermi_level_with_spin_orbit_per_eV_per_atom": 0.33, "dimensions_of_bonding": 3, "is_polar": false, "nearest_neighbours_Å": {"Th–Os": 2.79, "Th–Cl": 2.8}, "neighbours": {"Th": "1 Os at 2.79 Å and 5 Cl (4 at 2.80 and 1 at 2.81 Å)", "Os": "6 Th at 2.79 Å [octahedron]", "Cl1": "2 Th at 2.81 Å (180° apart)", "Cl2": "2 Th at 2.80 Å (90° apart)"}, "shortest_distances_of_other_pairs_Å": {"Th–Th": 3.95}, "lowest_mixture_of_other_formulas": [{"formula": "ThCl4", "space_group": "I4_1/a", "share_of_atoms": 0.841, "formation_energy_eV_per_atom": -2.589, "structure_is_from": "the Materials Project"}, {"formula": "Th7Os3", "space_group": "P6_3mc", "share_of_atoms": 0.136, "formation_energy_eV_per_atom": -0.319, "structure_is_from": "the Materials Project"}, {"formula": "Th2OsCl2", "space_group": "R-3m", "share_of_atoms": 0.023, "formation_energy_eV_per_atom": -1.498, "structure_is_by_analogy": true}], "energy_above_that_mixture_meV_per_atom": 1}, "notes_on_the_results": {"notes": ["Through its 5 Cl, Th shares corners with 5 Th (Th–Cl–Th 90 to 180°). That count leaves out Os.", "The relaxed crystal is itself among the listed phases, one built by analogy with a form of FeTh₆Br₁₅.", "The magnetic order is undecided, since a rougher run with opposed spins, which are slight within the atomic spheres, ended near or below parallel spins and wasn't followed up.", "Its Fermi level lies about 0.1 eV below a gap of about 0.7 eV, with 1 hole between them for every 22 atoms."]}, "run_times": {"relaxation_and_ground_state": ["The learned potential PET-MAD, first guess at the structure, which DFT may not use (22 atoms): 10 s on 4 vCPUs (AMD EPYC).", "Our DFT code, r²SCAN+rVV10 single point, 2 runs (22 atoms): 28 s (4×4×4 k-mesh, light settings) and 42 s (3×3×3 k-mesh, spin-polarised) on 4 vCPUs (Intel Xeon).", "Our DFT code, r²SCAN+rVV10 single point, 10 runs: from 5 s (22 atoms, 4×4×4 k-mesh, spin-polarised, light settings) to 2.9 min (44 atoms, 32 k-points, spin-polarised, light settings) on 16 vCPUs, summing to 7.6 min.", "Our DFT code, r²SCAN+rVV10 relaxation (22 atoms, 4×4×4 k-mesh, spin-polarised, 6 steps): 14 s on 16 vCPUs (AMD EPYC).", "Our DFT code, r²SCAN+rVV10 single point with band energies, 3 runs (22 atoms, 5×5×5 k-mesh, spin-polarised): from 13 s (bands at 13 k-points) to 57 s (bands at 32 k-points) on 16 vCPUs, summing to 1.7 min.", "Our DFT code, r²SCAN+rVV10 single point with density of states (22 atoms, 3×3×3 k-mesh, 6×6×6 k-mesh for the density of states, spin-polarised): 8 s on 16 vCPUs (AMD EPYC).", "Our DFT code, r²SCAN+rVV10+SOC single point with density of states (22 atoms, 3×3×3 k-mesh, 6×6×6 k-mesh for the density of states): 1.8 min on 16 vCPUs (Intel Xeon).", "Together these used 3.2 vCPU-hours."]}}